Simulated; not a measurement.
{"formula": "LiCaSb", "space_group": "Pnma", "property": "surface energy and band edges", "of": {"face": "(0 0 1)", "termination": "Ca, with Sb at 0.85 Å beneath it as cut"}, "method": {"name": "r²SCAN on a slab, with HSE06 for the band edges that are marked so", "program": "dft", "known_error": "In our tests on ten faces, ionisation energies were on average 0.4 eV off in HSE06 and 0.8 in r²SCAN, and up to 1.1 and 1.7 too low (MgO), and seven faces' affinities 0.3 and 0.4 eV off on average, and up to 0.9 and 1.2; the surface energy is untested."}, "notes": ["The cut breaks 11.3 Ca–Sb (3.31 Å) and 5.6 Li–Sb (2.88 Å) bonds per nm², besides 16.9 Li–Ca (3.23 to 3.26 Å) contacts, for the two new faces together.", "The slab is bare and stoichiometric. A learned potential (PET-OMat) chose its cut and starting positions, from which r²SCAN relaxed it, with its middle held. A reconstruction may have been missed.", "The remaining notes are on the crystal's structure and ground state.", "With spin–orbit coupling a gap in r²SCAN is usually too narrow, so it needn't be nearer the real one than the gap without."], "caution": "The crystal's structure or ground state is in some doubt; see the notes after the results.", "structure": {"cell": {"a": 7.657, "b": 4.626, "c": 8.321}, "sites": [["Li", "4c", 0.1507, 0.25, 0.0721], ["Ca", "4c", 0.0106, 0.25, 0.7023], ["Sb", "4c", 0.2685, 0.25, 0.4002]], "relaxed_in": "r²SCAN", "starting_structure": "a calculated one from the Materials Project", "slab": {"atoms": 36, "thickness_A": 25.0, "surface_cell": {"a": 4.63, "b": 7.66, "gamma": 90.0}}}, "values": {"surface_energy_J_per_m2": 0.76, "ionisation_energy_eV": 2.57, "electron_affinity_eV": 1.56, "ionisation_energy_hse06_eV": 2.68, "electron_affinity_hse06_eV": 1.46, "gap_at_face_eV": 1.01, "tensile_surface_stress_averaged_over_directions_N_per_m": -0.4, "outer_atoms_move_out_from_slab_middle_A": {"Ca": -0.29}}, "ground_state": {"method": "r²SCAN", "program": "dft", "energy_above_hull_meV_per_atom": 0, "magnetic_order": "none"}, "notes_on_the_results": {"notes": ["The values leave out spin–orbit coupling, which takes the crystal's gap from 1.01 to 0.87 eV, and can move both band edges.", "Another cut of this face gives 0.72 J/m².", "The remaining notes are on the crystal's structure and ground state.", "Without spin–orbit coupling, a narrow gap in r²SCAN of a compound of Sb, Te, Hg or Tl can be too wide as well as too narrow."]}, "run_times": {"this_property": ["The learned potential PET-OMat, first guess at the structure, which DFT may not use (12 atoms): 12 s on 4 vCPUs (AMD EPYC).", "The learned potential PET-OMat, screening and relaxations of candidate slabs, 3 runs (at most 128 atoms): from 39 s (1 face) to 4.4 min (13 faces) on 16 vCPUs, summing to 6.1 min.", "r²SCAN relaxation in a fixed cell, 8 runs (cell with vacuum): from 12 s (24 atoms, 12 k-points, 4 steps) to 51 s (72 atoms, 4 k-points, 5 steps) on 16 vCPUs (AMD EPYC), summing to 3.2 min.", "r²SCAN single point, 6 runs (cell with vacuum): from 16 s (36 atoms, 15 k-points) to 32 s (72 atoms, 6 k-points) on 16 vCPUs (AMD EPYC), summing to 2.1 min.", "r²SCAN single point, 9 runs: from 8 s (12 atoms, 45 k-points) to 36 s (24 atoms, 15 k-points, cell with vacuum) on 4 vCPUs (AMD EPYC), summing to 2.9 min.", "r²SCAN single point with band energies, 4 runs (cell with vacuum): from 31 s (36 atoms, 15 k-points, bands at 22 k-points) to 95 s (72 atoms, 6 k-points, bands at 14 k-points) on 16 vCPUs (AMD EPYC), summing to 3.7 min.", "r²SCAN single point with band energies, 2 runs (12 atoms, bands at 1 k-point): 8 s (45 k-points) and 9 s (54 k-points) on 4 vCPUs (AMD EPYC).", "HSE06 single point with band energies (12 atoms, 54 k-points, bands at 1 k-point): 15 s on 16 vCPUs (AMD EPYC).", "HSE06 single point, 4 runs (cell with vacuum): from 23 s (24 atoms, 6 k-points) to 52 s (48 atoms, 2 k-points) on 16 vCPUs (AMD EPYC), summing to 2.4 min.", "Together these used 5.0 vCPU-hours.", "These runs were for 4 cuts of its faces together."]}}